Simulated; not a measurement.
{"step": "CHNH* → HCN* + H*", "face": "TiN(100)", "about": "Part of a network of reactions for the thermal atomic layer deposition of TiN on itself. The slab was cut from the crystal at rev-vdW-DF2's lattice (a = 4.230 Å), and is 6.4 Å thick, with its lowest 50% of atoms held and N and Ti outermost. In rev-vdW-DF2 it had the lowest surface energy of 6 endings with the film's own formula, of 6 low-index faces that aren't polar, each in its smallest cell. In rev-vdW-DF2's tests of this slab with Cl, CO and an adatom, a finer k-mesh than the energies' moved an energy of adsorption by up to 0.03 eV (1.4%), a wider cell (where the site was the same) by 0.010 eV (0.5%), and more held layers by 0.12 eV (6.2%), where the percentages are of those energies' mean size. Its low work function can bring the program's warning of density in the vacuum, but 7.5 Å more vacuum moved the energies of NH₃, NH₂ and Br by under 0.001 eV (0.1% of their binding). Vibrations are taken on a rigid slab, so by the reduced mass the stretch of a bond to one of its N, other than H's, can be a quarter or more too low.", "method": "Plane-wave PAW DFT in our DFT code. rev-vdW-DF2 made the structures and vibrations, from starts that learned potentials proposed, and r²SCAN+rVV10, optB88-vdW and RPBE are single points on those structures. optB88-vdW is close kin to rev-vdW-DF2, so their agreement shows little, and RPBE has no dispersion, so it binds large fragments too weakly. A star marks what is adsorbed. Each fragment is alone in its cell on a clean face, where a film that grows is crowded and rough. Energies are electronic, with no zero-point energy unless they say so. The slab is Ti48N48, with its lowest 48 atoms held, in a cell of 1.07 nm² by 22.5 Å, with a dipole correction. Its k-mesh is 2×2 shifted for structures and 3×3 for energies, which are extrapolated from a Gaussian smearing of 0.2 eV. Each energy had a search for lower electronic states. rev-vdW-DF2's also tested for a magnet, and the other methods have spin only where it found one. Wavenumbers are with the slab held still, so by the reduced mass the stretch of a bond to one of its atoms is too low, by up to about half where that atom is much the lighter. Reactants and products are each at their lowest found, and apart, from runs that aren't among those timed here. Atoms count as bonded within 1.22 times the sum of their covalent radii plus 0.1 Å, and hollows of different stacking aren't told apart.", "search": "The learned potential PET-MAD began 18 scans and 40 guesses with the bonds half made, and refined the lowest, which it also tried at 24 other places. Another learned potential climbed from 32 copies of the lowest tops. DFT tried 3 of the lowest paths, and a lower one may exist. Moves between sites and conformers are taken to be faster than the step. One calculator jumped between all these structures, which is the likely cause of any warning on its trajectory's energy.", "known_errors": ["Against 15 barriers of small molecules on Ru, Rh, Ir and NiAl, derived from measurements (three are those of functionals that match molecular beams, one of them RPBE), the mean absolute error was 0.41 eV (46% of the mean size) in rev-vdW-DF2, 0.50 (55%) in r²SCAN+rVV10, 0.35 (39%) in optB88-vdW and 0.16 (18%) in RPBE. On average rev-vdW-DF2 put the 7 from the gas 0.56 eV (77%) too low, the 5 splittings on the surface 0.29 eV (31%) too low and the 3 recombinations 0.28 eV (22%) too high. In rev-vdW-DF2, 29 differences between them of over 0.2 eV (0.87 on average) were 58% off, and 86% had the right sign. So rev-vdW-DF2 missed our pass mark (0.2 eV and 25%, with differences under 50% off and 85% right in sign). RPBE met it. Trends between faces are barely tested. No measured case had a halogen, a precursor or a large ligand, or was on Mo or a silicide.", "A random 162 steps were searched again on PET-MAD alone, about three times as hard and from another seed. In rev-vdW-DF2 its top was over 0.1 eV lower (about 14% of a typical barrier) in 24, and that much higher in 11. Only 10 of the lower ones were converged saddles that lead to the products, and those were at most 0.5 eV lower.", "As a test of the program alone, VASP made r²SCAN+rVV10 single points on the same structures for 1099 steps of smaller fragments without spin. Its barriers differed from our DFT code's by a mean 0.004 eV (0.6% of their mean size), and by at most 0.03."], "outcome": "The top is a saddle that was converged on DFT's forces, with a negative curvature along its mode. DFT relaxations from its two sides gave the structures before and after it. Those could stop at 0.05 eV/Å, so either may be a shelf and no true minimum.", "top_above_the_reactants_eV": {"rev-vdW-DF2": 1.56, "r²SCAN+rVV10": 1.59, "optB88-vdW": 1.61, "RPBE": 1.54, "range": "0.07 eV, 4% of their mean size (0.05 eV without RPBE)"}, "reaction_energy_eV": {"rev-vdW-DF2": 0.96, "r²SCAN+rVV10": 0.84, "optB88-vdW": 0.88, "RPBE": 0.97, "range": "0.13 eV, 14% of their mean size (0.12 eV without RPBE)", "signs": "agree"}, "rates": {"about": "By transition-state theory, at kT/h over the highest in free energy of the top and the two sides, with no tunnelling, diffusion or count of equivalent paths. Where two fragments meet, a constant is per site, and is to be multiplied by both coverages. The adsorbate's atoms vibrate harmonically on a rigid slab, with imaginary modes and those under 50 cm⁻¹ raised to that, which understates the entropy of what is loosely bound.", "°C": [200, 300, 400], "forward": {"rev-vdW-DF2_zero_point_change_to_the_top_eV": -0.17, "rev-vdW-DF2_prefactor_over_the_top_at_300_°C_per_s": "1.6e+13", "log10_rate_constant_per_s": {"rev-vdW-DF2": [-1.6, 1.0, 2.9], "r²SCAN+rVV10": [-2.0, 0.7, 2.7], "optB88-vdW": [-2.2, 0.6, 2.5], "RPBE": [-1.4, 1.2, 3.1], "range": [0.8, 0.6, 0.6], "range_without_RPBE": [0.6, 0.4, 0.4]}}, "backward": {"rev-vdW-DF2_zero_point_change_to_the_top_eV": 0.0, "rev-vdW-DF2_prefactor_over_the_top_at_300_°C_per_s": "9.2e+12", "log10_rate_constant_per_s": {"rev-vdW-DF2": [6.6, 7.7, 8.5], "r²SCAN+rVV10": [4.9, 6.3, 7.3], "optB88-vdW": [5.1, 6.5, 7.5], "RPBE": [6.9, 8.0, 8.7], "range": [2.0, 1.7, 1.4], "range_without_RPBE": [1.7, 1.4, 1.2]}}}, "in_rev-vdW-DF2": {"apart": {"CHNH*": "C to 1 Ti; N to 1 Ti", "HCN*": "C to 1 Ti; N to 2 Ti", "H*": "H to 1 Ti"}, "along_the_path": {"before": {"eV_against_the_top_on_the_structures_mesh": -0.79, "parting_N3–H4_Å": 1.04, "bonded": "C to 1 Ti"}, "top": {"eV_against_the_top_on_the_structures_mesh": 0.0, "parting_N3–H4_Å": 1.35, "bonded": "C to 1 Ti; N to 1 Ti; H to 1 N and 1 Ti"}, "after": {"eV_against_the_top_on_the_structures_mesh": -0.12, "parting_N3–H4_Å": 1.74, "bonded": "C to 1 Ti; N to 1 Ti; H to 1 N"}}, "at_the_top": {"bonds_to_the_slab_Å": {"C1–Ti(s)": [2.06], "N3–Ti(s)": [2.18], "H4–N(s)": [1.26], "H4–Ti(s)": [1.96]}, "own_bonds_Å": {"C1–H2": 1.11, "C1–N3": 1.26, "N3–H4": 1.35}, "bader_charge_e": -0.38, "bader_charges_e": {"C1": 0.4, "H2": 0.04, "N3": -1.26, "H4": 0.44}, "work_function_eV": {"clean": 3.17, "with_it": 3.54}, "d_band_centre_of_the_bonded_atoms_when_clean_eV": 0.79, "largest_move_of_a_slab_atom_Å": 0.4, "wavenumbers_cm-1": "1149i 116 162 229 394 520 685 1043 1063 1377 1598 2890", "structure_Å": "C1 0.00 0.00 2.28; H2 -0.11 0.58 3.21; N3 0.23 -1.23 2.22; H4 0.39 -2.03 1.15; Ti(s) 0.06 -0.33 0.25; N(s) 0.49 -2.53 0.00"}}, "run_times": ["a search for a fragment's poses with the learned potential PET-MAD (100 atoms): 163 s on 16 vCPUs (Intel Xeon).", "a search for a step's saddles with the learned potential PET-MAD (100 atoms): 846 s on 16 vCPUs (AMD EPYC).", "rev-vdW-DF2 search for a saddle and its ends in our DFT code, with the learned potential PET-MAD choosing the steps, 2 runs (100 atoms): 400 to 544 s each on 16 vCPUs (AMD EPYC, Intel Xeon).", "rev-vdW-DF2 relaxation of a slab in our DFT code (96 atoms): 72 s on 16 vCPUs (Intel Xeon).", "rev-vdW-DF2 single point on a slab in our DFT code, with a search for lower electronic states, 3 runs (96 to 100 atoms): 50 to 317 s each on 16 vCPUs (AMD EPYC, Intel Xeon).", "r²SCAN+rVV10 single point on a slab in our DFT code, with a search for lower electronic states, 2 runs (96 to 100 atoms): 131 to 200 s each on 16 vCPUs (AMD EPYC, Intel Xeon).", "optB88-vdW single point on a slab in our DFT code, with a search for lower electronic states, 2 runs (96 to 100 atoms): 48 to 105 s each on 16 vCPUs (AMD EPYC, Intel Xeon).", "RPBE single point on a slab in our DFT code, with a search for lower electronic states, 2 runs (96 to 100 atoms): 42 to 47 s each on 16 vCPUs (AMD EPYC, Intel Xeon).", "searches for saddles and their ends with a learned potential, and not DFT (100 atoms): 22 s on one shared H100.", "rev-vdW-DF2 force constants of an adsorbate by finite differences in our DFT code (100 atoms): 908 s on 16 vCPUs (Intel Xeon)."]}